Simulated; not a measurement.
{"formula": "CuNb3O8", "space_group": "P2_1/c", "property": "relaxed structure and ground state", "method": {"name": "vdW-DF3-opt2", "program": "VASP 6.6.1", "in_general": "The crystal is relaxed with density functional theory in VASP, a plane-wave PAW code, using vdW-DF3-opt2, a nonlocal van der Waals functional, with spin. DFT starts from a learned potential's guess (PET-MAD or PET-OMat) where that lies near the starting structure, and from the starting structure too where the guess goes far. A few collinear magnetic orders are tried wherever a moment survives, and the relaxation keeps the starting symmetry unless such an order lowers it. All this is at 0 K, for perfectly ordered crystals, without zero-point energy, spin–orbit coupling or a Hubbard U. VASP gives the energies, forces and stresses, and our own optimiser moves the atoms and the cell, with the stress corrected for the finite cutoff."}, "structure": {"cell": {"a": 7.516, "b": 5.065, "c": 15.284, "beta": 107.3}, "sites": [["Cu", "4e", 0.2439, 0.2456, 0.0811], ["Nb", "4e", 0.0142, 0.7474, 0.1639], ["Nb", "4e", 0.2462, 0.7513, 0.4234], ["Nb", "4e", 0.4921, 0.2405, 0.3326], ["O", "4e", 0.0052, 0.0729, 0.0984], ["O", "4e", 0.0854, 0.5793, 0.7847], ["O", "4e", 0.1475, 0.0765, 0.4537], ["O", "4e", 0.2354, 0.606, 0.1554], ["O", "4e", 0.2763, 0.0766, 0.8451], ["O", "4e", 0.3517, 0.6035, 0.5385], ["O", "4e", 0.416, 0.075, 0.2175], ["O", "4e", 0.4582, 0.5722, 0.8994]], "relaxed_in": "vdW-DF3-opt2", "starting_structure": "a calculated one from the Materials Project", "before_relaxation": {"space_group": "P2_1/c", "cell": {"a": 7.662, "b": 5.101, "c": 15.563, "beta": 107.17}, "sites": [["Cu", "4e", 0.2339, 0.2418, 0.0778], ["Nb", "4e", 0.0171, 0.7404, 0.1649], ["Nb", "4e", 0.2486, 0.7458, 0.4241], ["Nb", "4e", 0.492, 0.2355, 0.3327], ["O", "4e", 0.0027, 0.067, 0.0993], ["O", "4e", 0.0844, 0.585, 0.784], ["O", "4e", 0.1484, 0.0722, 0.4522], ["O", "4e", 0.2338, 0.5978, 0.1534], ["O", "4e", 0.2803, 0.0804, 0.8453], ["O", "4e", 0.348, 0.5996, 0.5389], ["O", "4e", 0.4165, 0.0695, 0.2192], ["O", "4e", 0.4578, 0.5749, 0.9]]}}, "values": {"volume_Å3_per_atom": 11.57, "density_g_per_cm3": 5.62, "formation_energy_eV_per_atom": -2.535, "band_gap_eV": 0.79, "least_direct_gap_eV": 0.88, "magnetic_order": "none"}, "notes_on_the_results": {"notes": ["Relaxed CuNb₃O₈: space group P2_1/c, 48 atoms in the primitive cell, 11.57 Å³ per atom, 5.62 g/cm³", "Neighbours: Cu has 6 O at 2.07 to 2.36 Å [CuO₆ octahedron, uneven bonds, angles 77 to 103°]. Nb1 has 6 O (5 at 1.85 to 2.07 and 1 at 2.32 Å) [NbO₆ octahedron, uneven bonds, angles 76 to 104°]. Nb2 and Nb3 have 6 O at 1.86 to 2.27 Å [NbO₆ octahedron, uneven bonds, angles 76 to 106°]. O1, O3 and O7 have 2 Nb at 1.88 to 2.06 Å and 1 Cu at 2.07 to 2.27 Å. O2 and O5 have 3 Nb at 1.93 to 2.32 Å. O4 and O6 have 2 Nb (1 at 1.85 to 1.86 and 1 at 2.11 to 2.12 Å) and 1 Cu at 2.13 to 2.16 Å. O8 has 2 Nb at 1.94 and 1.95 Å (135° apart) and 1 Cu at 2.36 Å. The shortest Nb–Nb distance is 3.22 Å and Cu–Nb 3.23 Å.", "Formation energy: −2.535 eV per atom, from fcc Cu (space group Fm-3m), bcc Nb (space group Im-3m) and O₂ molecules.", "Magnetism: no moments. No lower state came from starting with parallel or opposed spins.", "Band gap (vdW-DF3-opt2): 0.79 eV, indirect, from the zone-boundary point k = (0.5, 0.5, −0.5) to a point near k = (0, 0.26, 0). The least direct gap is 0.88 eV, at a point near k = (0, 0.35, 0). Here k is in the reciprocal axes of the conventional cell."]}, "run_times": {"this_calculation": ["The learned potential PET-MAD, first guess at the structure, which DFT may not use (48 atoms): 20 s on 4 vCPUs (Intel Xeon).", "VASP, vdW-DF3-opt2 single point, 5 runs (48 atoms): from 4.3 min (18 k-points, light settings) to 14 min (48 k-points) on 32 vCPUs (AMD EPYC), summing to 49 min.", "The learned potential PET-OMat, finite-difference Hessian to precondition DFT's relaxation (48 atoms): 18 s on 4 vCPUs (AMD EPYC).", "VASP, vdW-DF3-opt2 relaxation (48 atoms, 18 k-points, 4 steps): 23 min on 32 vCPUs (AMD EPYC).", "VASP, vdW-DF3-opt2 single point with band energies (48 atoms, 40 k-points, bands at 162 k-points): 52 min on 32 vCPUs (AMD EPYC).", "Together these used 66 vCPU-hours."]}}